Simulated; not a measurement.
{"molecule": "Se(SiH3)Cl", "what": "The cross section and rate for the ionisation of chloro(silyl)selenium by electrons, with its polarisability, in the gas", "formula": "H3ClSeSi", "ligands": {"SiH3": "silyl"}, "about": "Each species is calculated as one molecule in vacuum, in its lowest form found. Molecules are chosen to fill series, and some have never been made.", "series": ["The ions of M(SiH3)Cl, in the gas", "The ions of SeClX, in the gas", "The ions of Se(SiH3)X, in the gas", "The ions of Se(SiH3)₂₋ₙClₙ, in the gas"], "method": {"structure": "The lowest form found of the neutral, a singlet, from starts that the learned potential OrbMol-v2 proposed. It was relaxed in ωB97X-D3(BJ), in PySCF.", "cross_section": "The binary-encounter-Bethe (BEB) model of Kim and Rudd (Phys. Rev. A 50, 3954), a formula with no fitted constant, on the binding and kinetic energies of Hartree–Fock orbitals from PySCF 2.15.1. Those are in def2-TZVP. The level with the largest share (95%) of the orbital that ωB97X-D3(BJ)'s ion lacks is moved to ωB97M-V's vertical ionisation energy, as is any that lies above that, and the others keep Hartree–Fock's energies, which are often too deep. The rates depend strongly on those levels, so they're rougher than the peak. It's the total over all the ions that a collision gives, but leaves out excitation followed by autoionisation. Orbitals of like energies are listed together. Atoms beyond Ne have that basis uncontracted, and SBKJC core potentials, after Huo and Kim (Chem. Phys. Lett. 319, 576). Ionisation from those cores is left out.", "on_G₀W₀'s_levels": "The same sum, on ωB97X-D3(BJ)'s orbitals in that basis, with their binding energies from PySCF's G₀W₀ (density-fitted, by analytic continuation), and with no level moved. Each estimates a band of the photoelectron spectrum, without spin–orbit coupling, though beyond about 20 eV a real band often breaks up into satellites. Levels that DFT puts deeper than 40 eV only keep DFT's energies, and are marked so. A level's make-up is Löwdin's, in the free atoms' orbitals.", "dipole_and_polarisability": "ωB97M-V without its VV10 term, in PySCF, with all electrons in x2c-TZVPPall and diffuse functions. The polarisability is the electronic part alone, from the dipole in small static fields."}, "checks_against_measurements": ["On 13 measured peak cross sections of main-group molecules (etchants, CO2 and halides of Si, Ga, Ge and Sn), BEB on Hartree–Fock's levels is off by a mean of 1.54 Å² (20.6%), and it misses the limits that were set beforehand (20% in values, 50% in their differences, and 85% of those with the right sign). Its mean signed error is -9.8%, and its largest is 3.71 Å². Its differences between related molecules are 38% off, and 10 of the 11 that are clearly not zero have the right sign. On those 13, BEB on G₀W₀'s levels is off by 22.7%, and misses the limits too. On 7 more (alcohols, oxides of nitrogen and C2H2), which are too few to judge, the two are off by 12.5% and 20.6%, or 16.1% and 19.5% with a rough value for SiMe4.", "The rates, and the cross sections away from the peak, aren't checked.", "On 240 measured photoelectron bands up to 20 eV, of 50 small closed-shell molecules with no metal (matched in order), G₀W₀ is off by a mean of 0.24 eV (1.6%) and at most 1.0 eV, which passes the limit of 3% that was set beforehand. On 58 measured first bands of closed shells, many with heavy atoms, G₀W₀ is off by a mean of 0.15 eV (1.3%) and at most 0.5 eV, which passes the limit of 3% that was set beforehand. Radicals' aren't checked.", "On 16 measured polarisabilities (of hydrides, halides, three metallocenes and OsO4), ωB97M-V is off by a mean of 0.31 Å³ (3.6%), which passes the limit of 6% that was set beforehand, as do its trends. It had no case like this one, so this counts as unchecked."], "vertical_ionisation_energy_eV": {"ωB97M-V": 9.19, "PBE0-D3(BJ)": 9.11, "r²SCAN-D4": 9.05, "B2GP-PLYP-D3(BJ)": 9.16, "CCSD(T)": 9.25}, "Hartree–Fock_orbitals_[binding_eV,kinetic_eV,electrons]": [[9.6, 18.4, 2, "moved to the ionisation energy"], [11.3, 20.3, 2], [13.3, 19.4, 4], [14.1, 18.8, 2], [14.2, 15.0, 2], [14.6, 17.1, 2], [19.7, 10.4, 2], [24.7, 12.8, 2], [30.4, 12.8, 2]], "BEB_cross_section_Å²": {"10 eV": 0.177, "12 eV": 0.711, "15 eV": 2.08, "20 eV": 5.03, "30 eV": 8.75, "50 eV": 11.3, "70 eV": 11.4, "100 eV": 10.7, "200 eV": 7.97, "500 eV": 4.44, "1000 eV": 2.64}, "its_peak": {"eV": 62, "Å²": 11.5}, "BEB_rate_coefficient_for_Maxwellian_electrons_m³_per_s": {"kT = 2 eV": {"value": 3.9e-16, "with_the_methods'_highest_and_lowest_ionisation_energies": [3.8e-16, 4.1e-16]}, "kT = 3 eV": {"value": 2.9e-15, "with_the_methods'_highest_and_lowest_ionisation_energies": [2.9e-15, 3.1e-15]}, "kT = 5 eV": {"value": 1.8e-14, "with_the_methods'_highest_and_lowest_ionisation_energies": [1.8e-14, 1.9e-14]}, "kT = 10 eV": {"value": 8.9e-14, "with_the_methods'_highest_and_lowest_ionisation_energies": [8.8e-14, 9e-14]}}, "on_G₀W₀'s_levels": {"G₀W₀_levels_[binding_eV,kinetic_eV,electrons,make-up]": [[9.3, 19.0, 2, "73% Se 4p, 21% Cl 3p"], [10.9, 21.2, 2, "48% Cl 3p, 32% Se 4p"], [12.5, 20.2, 2, "62% Cl 3p"], [12.8, 17.8, 2, "36% H 1s, 24% Cl 3p"], [13.3, 17.7, 2, "42% Cl 3p, 22% Se 4p"], [13.5, 14.8, 2, "36% H 1s, 30% Si 3p"], [14.0, 18.4, 2, "41% Cl 3p, 24% Se 4p"], [18.2, 10.4, 2, "41% Si 3s, 37% H 1s"], [21.7, 13.3, 2, "53% Se 4s, 23% Cl 3s"], [26.0, 12.6, 2, "68% Cl 3s, 20% Se 4s"]], "BEB_cross_section_Å²": {"10 eV": 0.149, "12 eV": 0.732, "15 eV": 2.49, "20 eV": 5.7, "30 eV": 9.74, "50 eV": 12.3, "70 eV": 12.4, "100 eV": 11.5, "200 eV": 8.53, "500 eV": 4.73, "1000 eV": 2.8}, "its_peak": {"eV": 60, "Å²": 12.5}, "BEB_rate_coefficient_for_Maxwellian_electrons_m³_per_s": {"kT = 2 eV": 4.2e-16, "kT = 3 eV": 3.3e-15, "kT = 5 eV": 2e-14, "kT = 10 eV": 9.9e-14}, "agreement": "Its first level, at 9.29 eV, is 1% above ωB97M-V's vertical ionisation energy. Its peak is 9% above that on Hartree–Fock's levels, and its rate at kT = 3 eV is 12% above theirs."}, "in_ωB97M-V": {"dipole_moment_D": 1.75, "mean_polarisability_Å³": 10.6}, "atoms_in_ωB97X-D3(BJ)_Å": "Se 0.000 0.000 0.000; Si -0.792 0.148 -2.126; H -1.426 1.486 -2.186; H 0.325 0.043 -3.088; H -1.783 -0.922 -2.366; Cl 0.805 -1.991 -0.298", "run_times": ["ωB97X-D3(BJ) relaxations of a neutral species, with its vibrations, and its single points in four functionals and with spin–orbit coupling, and its ions at that structure, its Hartree–Fock orbitals and its dipole in small fields, in PySCF (6 atoms): 267 s on 4 vCPUs (AMD EPYC).", "ωB97X-D3(BJ) single points of a neutral and its cation, with the neutral's Hartree–Fock orbitals and G0W0 levels, in PySCF (6 atoms): 37 s on 4 vCPUs (Intel Xeon)."]}